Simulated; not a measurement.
{"stack_from_the_bottom_up": "Ru(0001) | about 7.5 Cl atoms per nm² | NiAl(110)", "subject": "The electrical resistance and the adhesion of a join that holds foreign atoms, such as an etch, a precursor or the air leaves, as at the floor of a via in a chip's wiring.", "series": ["Ru(0001) | about 7.5 Cl atoms per nm² | another conductor (what changes is that conductor, and with it the match of the lattices)", "NiAl(110) | about 7.5 Cl atoms per nm² | another conductor (what changes is that conductor, and with it the match of the lattices)", "About 7.5 foreign atoms per nm² between Ru(0001) and NiAl(110) (what changes is their element)"], "method": {"structure": "Plane-wave PAW r²SCAN in our DFT code, at 0 K, with a smooth cutoff centred on 480 eV and no spin–orbit coupling. The slab has 141 atoms and 82 Å², with vacuum beyond it and a dipole correction. Its crystals share one plane lattice, at which each bulk was relaxed along the normal. Each lead's outer planes keep that bulk's spacing, and the upper ones move as one block. The rest was relaxed with 10 k-points in the plane and 0.2 eV of Gaussian smearing, without spin.", "search": "The learned potentials PET-MAD-XS and PET-MAD proposed forms, in 2,565 relaxations and short anneals. Those varied each crystal's translation and twin, the foreign atoms' places, those of a compound's unlike atoms, and the number of each lead's atoms at its face (by whole formula units), which come from or go to its bulk. The first, independent searches ended 0.00, 0.05, 0.05 and 0.17 J/m² over PET-MAD's lowest, and others went on from their forms, so a lower one may well exist. r²SCAN relaxed 13 forms, and the lowest that kept both leads' crystals whole is given. The faces, their orientation and the repeat were chosen, and the foreign atoms were kept at the join and from forming a gas's molecules, so their loss wasn't tried.", "resistance": "Landauer transmission at zero bias between two semi-infinite perfect crystals, from plane-wave PAW DFT in our DFT code, in r²SCAN, PBEsol and LAK (the meta-GGA of Lebeda, Aschebrock and Kümmel), all on one structure. The junction's potential comes from a slab of 276 atoms, with about 15 Å or more of each crystal, k-points that span 38 Å or more, a Gaussian smearing of 0.1 eV and no search for lower electronic states. Each crystal's potential comes from a bulk run of its own. The plane waves fade out smoothly around 480 eV in r²SCAN, 390 eV in PBEsol and 570 eV in LAK. The conductance per area, G, is averaged over the electrons' energies at 300 K, with the atoms at rest, and is summed over 58 inequivalent k-points in r²SCAN, on a fixed mesh of 14×8. With G₁ and G₂ the perfect crystals' ballistic conductances, the specific resistance is 1/G − (1/G₁ + 1/G₂)/2, a formula that takes the arriving electrons' directions to be randomised. 1 fΩ m² is 10⁻¹⁵ Ω m².", "adhesion": "The work of separation is the least that was found for a cut at the join, with the foreign atoms free to take any place on either face, so a fast crack may need more. The leads' atoms only relax after each such move, though that can rebuild a face. None comes from or goes to the bulk on parting, so the faces keep any vacancies of the join. The potentials relaxed 1,226 partings, and r²SCAN their best 6. Those came from two independent searches, whose works differed by 0.17 J/m² (16.2%). They tried other places for the foreign atoms only in cuts that ran among them or within about a plane of the nearest, though then from any depth, and only relaxed the other cuts. Each half keeps the stack's plane lattice, and was shaken and relaxed by r²SCAN, with no other search for reconstructions. The energies are single points with 22 k-points and 0.15 eV of smearing, extrapolated to none, each with a search for lower electronic states, which tries other magnetic orders in r²SCAN only. PBEsol and RPBE use r²SCAN's structures, scaled evenly to their own mean volume of the two leads."}, "checks_and_errors": {"resistance": "This method missed its lab check. On sharp joins of 27 pairs of elemental metals, the main method differed from the resistances measured in cold, mostly sputtered multilayers by a factor of 1.8 on average, with 16 too high, and several off by over threefold. A magnet counted by a quarter of the sum of its two spins' resistances. Without the 4 pairs that mix most in those samples the mean factor was 1.6. Where two pairs' measurements differ by over 75%, it ordered them rightly 83% of the time. Through a layer of h-BN it was many orders of magnitude under the one measurement, whose transferred sheet may not have been in clean contact. We found no usable measurement for a conducting liner, a residue or a compound's join. As a second code, SIESTA with TBtrans repeated 88 of our smaller junctions in PBEsol, on the same structures and by the same formula. Of those, 53 had a liner or residue, and 81 were drawn at random. It gave no result on 2 more. It hadn't finished 2 more. Our DFT code's whole resistance differed from SIESTA's by a median 1.9%, and by at most 17%.", "adhesion": "Works of adhesion missed our lab check, on 12 similar pairs, nearly all with Cu. Clean cells at 0 K differed from the measurements, most of which were made hot, by 99% of their size on average (10 too high).", "our_tests_of_these_stacks": "In 12 stacks, longer leads with refined k-points moved the resistance by under 4%, but by 9% through graphene. In eight, denser k-points moved the work by under 1%. The structure is far less sure. Nearly tied forms have differed twofold in resistance. In ten such joins a repeat of 1.6 to 2 times the area, with nearly the same amount, changed the resistance by a median 11% and by up to 33%. It changed the work by a median 11% and by up to 43%, except that the weakest join's doubled. Those changes include any misses of the searches. In 12 drawn at random, a search of twice the effort from another seed ended over 0.01 J/m² lower twice and higher twice, by up to 0.09 J/m² (about 4% of a typical work). ", "limits": "A join with foreign atoms is in the lowest form that was found with the conductors' faces free to rearrange, and not as a process would leave it. Leads of one conductor are aligned or twinned, so their clean join has no ordinary grain boundary and little or no resistance, whereas two conductors' has its own. The repeat is too small for wide islands. Semilocal functionals can make an oxide or a halide conduct too well."}, "layers_in_r²SCAN": {"lower Ru": {"crystal": "hcp", "surface_cells": 13, "principal_strains_in_the_plane_percent": [0.4, -1.1], "strain_along_the_normal_percent": 0.2}, "Cl": {"atoms": {"Cl": 6}, "atoms_per_nm2": 7.3, "range_of_their_heights_A": 2.62}, "upper NiAl": {"crystal": "CsCl type", "surface_cells": 7, "principal_strains_in_the_plane_percent": [1.1, -0.4], "strain_along_the_normal_percent": -0.4, "least_angle_between_its_closest_rows_and_those_of_the_crystal_below_deg": 0}, "atoms_added_to_the_lower_and_the_upper_lead's_perfect_face": [0, 0]}, "resistance": {"by_method": {"r²SCAN": {"specific_resistance_fOhm_m2": 2.47, "conductance_per_fOhm_m2": 0.3078, "perfect_crystal's_ballistic_conductance_per_fOhm_m2": {"lower Ru": 1.69, "upper NiAl": 1.03}, "percent_of_channels_reflected": {"lower Ru": 81.8, "upper NiAl": 70.1}, "percent_that_must_reflect_for_want_of_a_channel_at_the_same_wavevector_of_this_cell": {"lower Ru": 39.0, "upper NiAl": 0.0}, "change_in_the_resistance_on_every_other_k_point_percent": -0.9}, "PBEsol": {"specific_resistance_fOhm_m2": 2.37, "conductance_per_fOhm_m2": 0.3175, "perfect_crystal's_ballistic_conductance_per_fOhm_m2": {"lower Ru": 1.68, "upper NiAl": 1.03}, "percent_of_channels_reflected": {"lower Ru": 81.1, "upper NiAl": 69.3}, "percent_that_must_reflect_for_want_of_a_channel_at_the_same_wavevector_of_this_cell": {"lower Ru": 39.0, "upper NiAl": 0.0}, "change_in_the_resistance_on_every_other_k_point_percent": -0.6}, "LAK": {"specific_resistance_fOhm_m2": 2.55, "conductance_per_fOhm_m2": 0.3004, "perfect_crystal's_ballistic_conductance_per_fOhm_m2": {"lower Ru": 1.7, "upper NiAl": 1.02}, "percent_of_channels_reflected": {"lower Ru": 82.3, "upper NiAl": 70.6}, "percent_that_must_reflect_for_want_of_a_channel_at_the_same_wavevector_of_this_cell": {"lower Ru": 40.0, "upper NiAl": 0.0}, "change_in_the_resistance_on_every_other_k_point_percent": -1.1}}, "range_across_methods_as_percent_of_their_mean": 7.2, "what_it_adds_to_a_via_of_10_by_10_nm_in_r²SCAN_ohm": 24.7}, "adhesion": {"the weakest cut": {"work_of_separation_J_m2": {"r²SCAN": 1.04, "PBEsol": 1.2, "RPBE": 0.51}, "Cl_atoms_on_each_half": {"lower": 6, "upper": 0}, "outer_layers_of_each_relaxed_half_ending_at_its_face": {"lower": "5 Al + 4 Ni / 3 Cl + 3 Ni + 2 Al / 3 Cl", "upper": "7 Al + 7 Ni / 7 Al + 7 Ni / 7 Al + 7 Ni"}, "work_functions_of_the_parted_faces_in_r²SCAN_eV": {"lower half": 5.53, "upper half": 4.82}}}, "other_low_forms": [{"r²SCAN_energy_over_the_given_form_J_m2": 0.035, "r²SCAN_specific_resistance_fOhm_m2": 2.38}, {"r²SCAN_energy_over_the_given_form_J_m2": 0.048, "atoms_added_to_the_lower_and_the_upper_lead's_perfect_face": [0, 2], "r²SCAN_specific_resistance_fOhm_m2": 2.36, "spin": "Unlike the given form's, its transmission has moments of up to 0.5 μB."}], "with_copper_for_comparison": {"Cu(111) | about 7.5 Cl atoms per nm² | Cu(111)": {"specific_resistance_fOhm_m2": {"r²SCAN": 3.69, "PBEsol": 2.92, "LAK": 4.34}, "work_of_separation_J_m2": {"r²SCAN": 0.26, "PBEsol": 0.26}}}, "bonds_and_charges_in_r²SCAN": {"Cl": {"its_atoms": {"Cl": {"atoms": 6, "mean_bader_charge_e": -0.73}}, "their_neighbours": {"Cl-Al": {"shortest_A": 2.18, "within_2.68_A": {"for_each_atom": 1.0, "mean_A": 2.26}}, "Cl-Cl": {"shortest_A": 2.96}, "Cl-Ni": {"shortest_A": 2.28, "within_2.78_A": {"for_each_atom": 0.8, "mean_A": 2.35}}, "Cl-Ru": {"shortest_A": 2.46, "within_2.96_A": {"for_each_atom": 0.8, "mean_A": 2.61}}}, "the_leads'_atoms_within_its_range_of_heights": {"Ni": {"atoms": 7, "mean_bader_charge_e": -1.2}, "Al": {"atoms": 7, "mean_bader_charge_e": 1.87}}, "the_leads'_atoms_that_it_touches_beyond_that_range": {"Ru": {"atoms": 5, "mean_bader_charge_e": 0.05}, "Ni": {"atoms": 3, "mean_bader_charge_e": -1.43}, "Al": {"atoms": 2, "mean_bader_charge_e": 1.95}}}, "the leads' deeper relaxed planes": {"lower Ru": {"Ru": {"atoms": 26, "mean_bader_charge_e": 0.02}}, "upper NiAl": {"Ni": {"atoms": 11, "mean_bader_charge_e": -1.93}, "Al": {"atoms": 12, "mean_bader_charge_e": 1.89}}}, "net_bader_charge_e_per_nm2": {"Cl": -5.4}}, "notes": ["From the bottom up, the repeat's layers of atoms around the Cl are 13 Ru / 13 Ru / 4 Cl + 4 Ni + 3 Al (over 0.8 Å) / 4 Al + 3 Ni + 2 Cl / 7 Al + 7 Ni / 7 Al + 7 Ni, with 2.1, 2.3, 2.0, 2.0 and 2.0 Å between their mean heights. The plane there that the fewest bonds between the leads' atoms cross has 42% as many as in the lower crystal, counting a bond as fading from 2.72 to 3.03 Å.", "On parting, 3 Al + 2 Ni of the leads moved by over 1 Å (up to 2.5), and the work includes whatever that rebuilding gains.", "r²SCAN found moments of up to 0.5 μB in the lower half, counting the slab's far faces. The other methods' single points lost them, so those moments may be an artefact of r²SCAN."], "structure": {"about": "The relaxed slab. Its first 26 atoms and its next 28 are perfect crystal, which the lower and the upper lead continue.", "cell_A": [[7.0848, 0.0, 0.0], [2.4468, 11.5406, 0.0], [0.0, 0.0, 35.0]], "atoms_A": [["Ru", 0.003, 0.0, 8.635], ["Ru", 6.562, 2.663, 8.635], ["Ru", 6.037, 5.327, 8.635], ["Ru", 5.512, 7.99, 8.635], ["Ru", 4.986, 10.653, 8.635], ["Ru", 2.014, 1.776, 8.635], ["Ru", 1.489, 4.439, 8.635], ["Ru", 8.048, 7.102, 8.635], ["Ru", 7.523, 9.765, 8.635], ["Ru", 4.551, 0.888, 8.635], ["Ru", 4.026, 3.551, 8.635], ["Ru", 3.5, 6.214, 8.635], ["Ru", 2.975, 8.878, 8.635], ["Ru", 3.465, 10.357, 6.5], ["Ru", 0.493, 1.479, 6.5], ["Ru", 7.052, 4.143, 6.5], ["Ru", 6.527, 6.806, 6.5], ["Ru", 6.001, 9.469, 6.5], ["Ru", 3.029, 0.592, 6.5], ["Ru", 2.504, 3.255, 6.5], ["Ru", 1.979, 5.918, 6.5], ["Ru", 8.538, 8.581, 6.5], ["Ru", 8.013, 11.244, 6.5], ["Ru", 5.041, 2.367, 6.5], ["Ru", 4.515, 5.03, 6.5], ["Ru", 3.99, 7.694, 6.5], ["Ni", 1.806, 1.518, 25.312], ["Ni", 6.553, 4.815, 25.312], ["Ni", 4.216, 8.113, 25.312], ["Ni", 8.964, 11.41, 25.312], ["Ni", 4.18, 3.167, 25.312], ["Ni", 1.842, 6.464, 25.312], ["Ni", 6.59, 9.761, 25.312], ["Al", 1.824, 3.991, 25.312], ["Al", 6.572, 7.288, 25.312], ["Al", 4.234, 10.586, 25.312], ["Al", 6.535, 2.342, 25.312], ["Al", 4.198, 5.64, 25.312], ["Al", 8.946, 8.937, 25.312], ["Al", 4.161, 0.694, 25.312], ["Ni", 7.722, 3.167, 27.329], ["Ni", 5.385, 6.464, 27.329], ["Ni", 3.048, 9.761, 27.329], ["Ni", 5.348, 1.518, 27.329], ["Ni", 3.011, 4.815, 27.329], ["Ni", 7.759, 8.113, 27.329], ["Ni", 5.421, 11.41, 27.329], ["Al", 7.74, 5.64, 27.329], ["Al", 5.403, 8.937, 27.329], ["Al", 0.619, 0.694, 27.329], ["Al", 5.367, 3.991, 27.329], ["Al", 3.029, 7.288, 27.329], ["Al", 7.777, 10.586, 27.329], ["Al", 2.993, 2.342, 27.329], ["Ru", 3.447, 10.389, 14.972], ["Ru", 0.476, 1.499, 14.97], ["Ru", 7.077, 4.159, 15.014], ["Ru", 6.542, 6.802, 15.017], ["Ru", 6.002, 9.48, 14.956], ["Ru", 2.966, 0.629, 14.95], ["Ru", 2.506, 3.252, 15.04], ["Ru", 1.947, 5.873, 15.009], ["Ru", 8.536, 8.574, 14.953], ["Ru", 8.019, 11.213, 14.978], ["Ru", 5.026, 2.371, 15.031], ["Ru", 4.541, 4.993, 15.036], ["Ru", 3.967, 7.723, 15.016], ["Ru", -0.003, 0.006, 12.918], ["Ru", 6.557, 2.664, 12.927], ["Ru", 6.033, 5.339, 12.932], ["Ru", 5.505, 7.98, 12.945], ["Ru", 4.971, 10.645, 12.901], ["Ru", 2.008, 1.791, 12.896], ["Ru", 1.494, 4.443, 12.91], ["Ru", 8.046, 7.098, 12.933], ["Ru", 7.514, 9.754, 12.919], ["Ru", 4.542, 0.888, 12.933], ["Ru", 4.015, 3.56, 12.898], ["Ru", 3.5, 6.21, 12.961], ["Ru", 2.969, 8.882, 12.94], ["Ru", 3.458, 10.356, 10.767], ["Ru", 0.483, 1.483, 10.771], ["Ru", 7.047, 4.149, 10.773], ["Ru", 6.525, 6.809, 10.771], ["Ru", 5.997, 9.468, 10.768], ["Ru", 3.023, 0.593, 10.764], ["Ru", 2.5, 3.262, 10.771], ["Ru", 1.98, 5.926, 10.773], ["Ru", 8.541, 8.578, 10.775], ["Ru", 8.006, 11.251, 10.776], ["Ru", 5.036, 2.367, 10.778], ["Ru", 4.515, 5.039, 10.778], ["Ru", 3.987, 7.694, 10.776], ["Ni", 2.923, 4.717, 19.312], ["Ni", 7.692, 3.251, 19.254], ["Ni", 5.335, 1.857, 19.223], ["Ni", 1.524, 4.293, 17.157], ["Ni", 6.084, 5.175, 17.129], ["Ni", 4.022, 3.447, 17.259], ["Al", 6.551, 2.74, 17.146], ["Al", 7.851, 5.692, 19.161], ["Al", 2.95, 2.323, 19.243], ["Al", 0.437, 0.891, 19.197], ["Al", 5.317, 4.245, 19.225], ["Al", 3.452, 5.793, 17.204], ["Ni", 6.6, 9.697, 21.479], ["Ni", 1.729, 1.473, 21.217], ["Ni", 6.596, 4.85, 21.219], ["Ni", 4.281, 8.099, 21.481], ["Ni", 8.974, 11.439, 21.207], ["Ni", 4.179, 3.235, 21.24], ["Ni", 1.827, 6.357, 21.283], ["Al", 4.17, 0.735, 21.185], ["Al", 1.811, 3.939, 21.306], ["Al", 6.612, 7.225, 21.342], ["Al", 4.236, 10.659, 21.34], ["Al", 6.501, 2.376, 21.279], ["Al", 4.174, 5.709, 21.202], ["Al", 1.914, 8.76, 21.358], ["Ni", 5.448, 11.438, 23.281], ["Ni", 7.703, 3.143, 23.291], ["Ni", 5.382, 6.458, 23.303], ["Ni", 3.058, 9.755, 23.266], ["Ni", 5.327, 1.545, 23.286], ["Ni", 3.024, 4.789, 23.281], ["Ni", 7.749, 8.115, 23.31], ["Al", 2.988, 2.336, 23.27], ["Al", 7.748, 5.617, 23.313], ["Al", 5.408, 8.95, 23.38], ["Al", 0.592, 0.697, 23.287], ["Al", 5.366, 4.006, 23.274], ["Al", 3.03, 7.244, 23.318], ["Al", 7.803, 10.61, 23.291], ["Cl", 3.481, 8.003, 17.415], ["Cl", 3.734, 11.177, 17.508], ["Cl", 6.977, 10.271, 17.079], ["Cl", 5.131, 9.352, 19.695], ["Cl", 6.761, 7.217, 17.888], ["Al", 4.372, 1.051, 17.155], ["Ni", 1.948, 1.798, 17.106], ["Cl", 8.684, 9.72, 19.427]]}, "run_times": ["r²SCAN relaxation of a bulk crystal, in our DFT code, 2 runs (2 atoms): 6 to 8 s each on 8 vCPUs (AMD EPYC).", "r²SCAN relaxation of the bulk crystals on their common plane lattice, in our DFT code (2 atoms): 73 s on 16 vCPUs (AMD EPYC).", "search for the stack's forms with the learned potentials PET-MAD-XS and PET-MAD, 7 runs (141 to 143 atoms): 1,509 to 6,783 s each on 16 vCPUs (AMD EPYC, Intel Xeon).", "r²SCAN relaxation of the stack, in our DFT code, 13 runs (141 to 143 atoms): 161 to 1,264 s each on 32 vCPUs (AMD EPYC, Intel Xeon).", "r²SCAN single point of a strained bulk crystal, in our DFT code, 2 runs (2 atoms): 35 to 101 s each on 16 vCPUs (AMD EPYC, Intel Xeon).", "r²SCAN single point, in our DFT code, 5 runs (85 to 143 atoms): 43 to 102 s each on one H100.", "r²SCAN relaxation of the stack, in our DFT code (143 atoms): 52 s on one H100.", "search for the weakest cut with the learned potentials PET-MAD-XS and PET-MAD, 2 runs (141 atoms): 409 to 807 s each on 16 vCPUs (AMD EPYC).", "r²SCAN relaxation of one of the parted halves, in our DFT code, 12 runs (56 to 85 atoms): 51 to 554 s each on 16 vCPUs (AMD EPYC, Intel Xeon).", "r²SCAN single point, in our DFT code, 2 runs (56 to 85 atoms): 526 to 2,272 s each on 16 vCPUs (AMD EPYC).", "r²SCAN relaxation of one of the parted halves, in our DFT code (85 atoms): 26 s on one H100.", "PBEsol relaxation of a bulk crystal, in our DFT code (2 atoms): 10 s on 16 vCPUs (AMD EPYC).", "PBEsol relaxation of a bulk crystal, in our DFT code (2 atoms): 8 s on 8 vCPUs (AMD EPYC).", "PBEsol single point, in our DFT code, 2 runs (85 to 141 atoms): 19 to 38 s each on one H100.", "RPBE relaxation of a bulk crystal, in our DFT code (2 atoms): 13 s on 16 vCPUs (AMD EPYC).", "RPBE relaxation of a bulk crystal, in our DFT code (2 atoms): 11 s on 8 vCPUs (AMD EPYC).", "RPBE single point, in our DFT code, 2 runs (85 to 141 atoms): 24 to 56 s each on one H100.", "PBEsol single point, in our DFT code (56 atoms): 350 s on 16 vCPUs (Intel Xeon).", "RPBE single point, in our DFT code (56 atoms): 466 s on 16 vCPUs (Intel Xeon).", "r²SCAN transmission in our DFT code, 3 runs (276 to 278 atoms): 146 to 325 s each on one H100.", "PBEsol transmission in our DFT code (276 atoms): 153 s on one H100.", "LAK transmission in our DFT code (276 atoms): 180 s on one H100."]}